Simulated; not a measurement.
{"film": "amorphous InGaZnO₄ of low density (5.53 g/cm³)", "defect": "one added Cl", "method": "Plane-wave PAW DFT in our DFT code, at the one k-point (¼, ¼, ¼) and at the film's own fixed lattice. r²SCAN found the structures, with the middle of a smooth cutoff at 330 eV in the searches and then at 540 eV. HSE06, DD-PBE0 and HISS are single points at those structures, at 510 eV. DD-PBE0 has 1/ε∞ = 0.292 of exact exchange, by the film's calculated ε∞, and HISS is a double range-separated hybrid. An even number of electrons was relaxed without spin, and then tested for a lower magnetic state in r²SCAN, but not in the hybrids. \"HSE06, relaxed\" is no single point, but has each structure converged again in HSE06. At each charge DFT relaxed starting structures about the site. Where a first round of those gave a form of the wanted sort, with an even number of electrons, a learned potential proposed more. The lowest form of that sort was taken, which needn't be the lowest in the cell. Where hops were searched, it then settled, step by step, into any lower minimum that it reaches with its charge kept, either over less than 0.2 eV or, if that minimum is no hop away, by a way no higher than its lowest hop. The film wasn't annealed about it. Only the ion Cl⁻ was searched, between the film's atoms or in the place of an O that it pushes out. The first starts lay within about 3.5 Å of the chosen O, and were followed wherever they relaxed to. A formation energy has the Fermi level at the same method's conduction edge, counts Cl from ½Cl₂ at rest, and has Kumagai and Oba's correction for a charge's images. A site that has no such form, as one that traps nothing, has no value. Two sites that lead to one form count once. Each quantity is over the sites that have it in all the methods shown, if there are at least four, and a method that lacks over a fifth of its sites isn't shown. Any groups are by the metals about the defect's anion, or for a level or a filling about the O that was taken out.", "film's_making": "The film is modelled by 8 cubic, periodic and stoichiometric cells of 168 atoms, with no surface and no hydrogen of their own. A learned potential cooled each from a melt, at 10 K/ps from 1,900 to 700 K, in a swollen box that it then released, which left it less dense, with wider voids. r²SCAN relaxed the cells to zero pressure, though a cube keeps a shear stress of about 1 GPa, and aged them: it put a vacancy (neutral, and +2) or a proton at each O, or a hydride beside each metal atom, relaxed, undid that and relaxed again, and kept any form that was over 0.04 eV lower with no O–O or metal–metal bond. A wider search can still find lower ones. A sputtered or ALD film isn't made so, and its structure may differ.", "known_errors": {"levels": "At 30 sites of ten such defects in three compositions, r²SCAN's search was repeated with up to twice the starts and other random shakes. Of their 55 forms, 51 kept their energy within 0.05 eV. The other four differed by 0.3 to 0.5 eV (20 to 35% of r²SCAN's mean gap), two each way, so a search can miss a lower form. In cells four times as large, relaxed again in r²SCAN at the lower cutoff and with no new search, 55 formation energies moved by 0.13 eV, and 39 levels by 0.12 (root mean squares; both about 9% of that gap). Those of charged added O, of two holes and of two trapped electrons moved by up to 0.5. At the same structures, 16 r²SCAN levels differed in VASP by 0.04 eV, and 47 formation energies by 0.08 (root mean squares; 3 and 6% of that gap)."}, "lab_check": {"levels": "No energy or level of this defect in an amorphous film was compared with a measurement, so those and their trends with composition are unchecked. In crystals, the enthalpies of making ZnCl₂, GaCl₃ and InCl₃ from their metals' oxides and Cl₂, with O₂ given off, were compared with measured ones, at 298 K and with r²SCAN's harmonic modes. HSE06's were 0.06 eV off for each Cl (a root mean square; 25% of these small enthalpies), within our bar of 0.2 eV, r²SCAN's 28%, DD-PBE0's 24% and HISS's 9%. HSE06's changes between metals were off by 12% of the measured changes, within our bar of 50%. None has dispersion, which would lower these open crystals, so errors may cancel there. HSE06's gap of amorphous InGaZnO₄ is 21% under measured ones, and DD-PBE0's and HISS's are 8 to 9% over."}, "density_g/cm³": 5.53, "sites": "8 in 8 cells, each an O that was chosen at random, apart from its cell's others", "of_which_had_their_hops_searched,_and_so_could_settle_lower": 8, "mean_gap_eV": {"r²SCAN": 1.37, "HSE06": 2.52, "DD-PBE0": 3.63, "HISS": 3.42, "HSE06, relaxed": 2.6}, "the formation energy at charge −1, in eV": {"sites": 7, "mean": {"r²SCAN": -1.28, "HSE06": -1.16, "DD-PBE0": -1.66, "HISS": -1.6, "HSE06, relaxed": -1.19}, "standard_deviation": {"r²SCAN": 0.37, "HSE06": 0.37, "DD-PBE0": 0.36, "HISS": 0.36, "HSE06, relaxed": 0.37}, "least": {"r²SCAN": -1.62, "HSE06": -1.45, "DD-PBE0": -1.98, "HISS": -2.04, "HSE06, relaxed": -1.48}, "most": {"r²SCAN": -0.62, "HSE06": -0.46, "DD-PBE0": -0.98, "HISS": -0.96, "HSE06, relaxed": -0.49}}}